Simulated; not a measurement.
{"molecule": "FeCl", "what": "How iron monochloride ionises, takes up an electron and breaks into ions, in the gas", "formula": "ClFe", "about": "Each species is calculated as one molecule in vacuum, in its lowest form found. Molecules are chosen to fill series, and some have never been made.", "series": ["The ions of MCl, in the gas", "The ions of FeX, in the gas", "The ions of FeClₙ, in the gas", "The ions of FeCl(CO)ₙ, in the gas", "Ions by the loss of Cl from MCl, in the gas", "Ions by the loss of X from FeX, in the gas", "Ions by the loss of Cl from FeClₙ, in the gas", "Ions by the loss of Cl from FeCl(CO)ₙ, in the gas"], "method": {"program": "PySCF 2.15.1, with density fitting. Our own code converges most of its orbitals, by direct minimisation, moves the atoms, and does some of its sums in a faster order.", "structures": "Relaxed in ωB97X-D3(BJ) and def2-TZVP (def2-SVP on C and H past 12 atoms), with core potentials beyond Kr, and with diffuse s and p functions for an anion. Differences of its forces gave the harmonic vibrations. Hirshfeld's charges and spins rest on spherical, spin-restricted Hartree–Fock atoms in their ground configurations, with fractional fillings.", "search": "A neutral's shapes, conformers and spins were searched with the learned potential OrbMol-v2, and then with DFT. Each ion was relaxed in its likely spins, first in def2-SVP, from the neutral's structure, from forms that the potential proposed and, with up to 8 atoms, from stretched and bent ones. It's the lowest form that any start reached, even if its bonds changed. Other isomers weren't searched for, and may lie lower.", "energies": "Differences of single points on those structures, with all electrons and scalar relativity (X2C), in x2c-TZVPPall with diffuse s, p and d functions (on H, x2c-TZVPall with a diffuse s). Each electronic state is the lowest found in ωB97X-D3(BJ), and the other methods start from it. Open shells are unrestricted, and so is a singlet where that was found to lower it. The main method is ωB97M-V, whose VV10 term is added after convergence, and B2GP-PLYP is a double hybrid. Each species has the spin that is lowest in ωB97M-V, unless all three other functionals put another lower. PBE0, and r²SCAN more so, tend to spread a hole or an extra electron too widely, which makes such ions too stable. An anion counts only if it holds its electron, in ωB97M-V and at its own structure, since the energy of one that doesn't depends on the basis.", "CCSD(T)": "On BHandHLYP's determinant of the same state, in x2c-QZVPPall with diffuse s to f functions (on H, x2c-TZVPPall with diffuse s and p). The empty orbitals are cut to the natural ones with fillings over about 10⁻⁴, and MP2 adds the rest. The valence is correlated, with the outer core of groups 1 to 12 and the filled d shell of groups 13 and 14. It isn't extrapolated to a complete basis.", "shared_terms": "Every method's value includes the same spin–orbit shift, from two-component X2C with Boettger's screening, in a split-valence basis, with 30% exact and 70% non-collinear Slater exchange, whose spin part is scaled where a transition metal's spin would otherwise change. In tests that scaling itself lowered a state by up to 0.14 eV (2% of an ionisation energy), and which states had it isn't recorded. The shift can also miss much of a degenerate level's lowering, which matters most in small radicals of heavy metals. Adiabatic values and thresholds are for 0 K, with the same unscaled zero-point energies. Vertical ones have none. An affinity is positive where the anion lies below the neutral.", "neutrals_whose_search_was_refined_in_PBE0-D3(BJ)_in_dft": ["FeCl"]}, "checks_against_measurements": ["On 24 measured vertical ionisation energies of transition metals' compounds (d⁰ and d¹⁰ halides and oxides, metallocenes and two carbonyls), ωB97M-V is off by a mean of 0.22 eV (2.3%), which passes the limit of 5% that was set beforehand, as do its trends. It had no case like this one, so this counts as unchecked.", "On 23 measured adiabatic ionisation energies of transition metals' compounds (small oxides, carbonyls, Cp compounds and three monofluorides), ωB97M-V is off by a mean of 0.22 eV (2.9%), which passes the limit of 5% that was set beforehand, as do its trends. It had no case like this one, so this counts as unchecked.", "On 36 measured adiabatic electron affinities of transition metals' compounds (mostly oxides and carbonyls, with only two halides), ωB97M-V is off by a mean of 0.20 eV (9.8%), which passes the limit of 12% that was set beforehand, as do its trends. It had no case like this one, so this counts as unchecked.", "On 14 measured vertical detachment energies (two thirds of them of metal halides' closed-shell anions), ωB97M-V is off by a mean of 0.13 eV (2.7%), but that is too few to judge. It gave no value for 1 more. Its mean signed error is -2.0%, and its largest is 0.22 eV. Its differences between related molecules are 17% off, and 5 of the 5 that are clearly not zero have the right sign. The other methods' mean errors are PBE0-D3(BJ) 11.1% on 14, r²SCAN-D4 15.0% on 14, B2GP-PLYP-D3(BJ) 5.4% on 14, CCSD(T) 1.2% on 14.", "On 16 measured thresholds of dissociative ionisation (of halomethanes, three hydrides and three carbonyls), ωB97M-V is off by a mean of 0.25 eV (2.1%), which passes the limit of 3% that was set beforehand, as do its trends. It had no case like this one, so this counts as unchecked.", "Vertical affinities and the other thresholds have no check of their own."], "check_of_the_search": "120 of these molecules, of up to 25 atoms, were drawn at random and calculated again from other starts, with twice the search. Of 63 main-group ones, 59 kept their ionisation energies and adiabatic affinity within 0.05 eV (about 0.5% of an ionisation energy), and in 1 a value changed by over 0.2 eV or only one search found the ion. Of 57 with a transition metal, 54 kept their ionisation energies and adiabatic affinity within 0.05 eV (about 0.5% of an ionisation energy), and in none a value changed by over 0.2 eV or only one search found the ion.", "check_in_a_second_code": "Psi4 1.11 repeated ωB97M-V's single points for 56 small molecules drawn at random, from its own first guess and with no search for the electronic state. Of 99 adiabatic ionisation energies and affinities, 88 agree within 0.02 eV (about 0.2% of an ionisation energy, or 1% of an affinity), and 9 differ by over 0.1 eV. In 8 of those Psi4's total energies are the higher, as they would be if it stopped in a higher state. The median difference is 0.3 meV. ", "doubts": ["Some of these results are doubtful; see the notes after them."], "ionisation": {"vertical_ionisation_energy": {"eV": {"ωB97M-V": 7.96, "PBE0-D3(BJ)": 8.11, "r²SCAN-D4": 8.14, "B2GP-PLYP-D3(BJ)": 8.11, "CCSD(T)": 8.16}, "agreement": "They agree on its sign, and span 0.20 eV (3% of ωB97M-V's).", "of_which_eV": {"spin–orbit": 0.0}}, "adiabatic_ionisation_energy": {"eV": {"ωB97M-V": 7.82, "PBE0-D3(BJ)": 7.97, "r²SCAN-D4": 7.98, "B2GP-PLYP-D3(BJ)": 7.99, "CCSD(T)": 8.01}, "agreement": "They agree on its sign, and span 0.19 eV (2% of ωB97M-V's).", "of_which_eV": {"zero-point": 0.01, "spin–orbit": 0.0}}, "the_ion's_relaxation_from_the_neutral's_structure_in_ωB97M-V_eV": -0.15, "the_orbital_that_is_emptied_in_ωB97M-V": {"percent_on": {"Fe 4s": 73, "Cl 3p": 12, "beyond the free atoms' filled and partly filled shells": 12}, "rms_radius_Å": 1.8, "without_that_electron_it_is_a": "quintet"}}, "attachment": {"vertical_electron_affinity": {"eV": {"ωB97M-V": 1.71, "PBE0-D3(BJ)": 1.49, "r²SCAN-D4": 1.65, "B2GP-PLYP-D3(BJ)": 1.44, "CCSD(T)": 1.6}, "agreement": "They agree on its sign, and span 0.27 eV (16% of ωB97M-V's).", "of_which_eV": {"spin–orbit": 0.0}}, "adiabatic_electron_affinity": {"eV": {"ωB97M-V": 1.76, "PBE0-D3(BJ)": 1.52, "r²SCAN-D4": 1.67, "B2GP-PLYP-D3(BJ)": 1.5, "CCSD(T)": 1.64}, "agreement": "They agree on its sign, and span 0.26 eV (15% of ωB97M-V's).", "of_which_eV": {"zero-point": 0.01, "spin–orbit": 0.0}}, "anion's_vertical_detachment_energy": {"eV": {"ωB97M-V": 1.8, "PBE0-D3(BJ)": 1.57, "r²SCAN-D4": 1.73, "B2GP-PLYP-D3(BJ)": 1.53, "CCSD(T)": 1.69}, "agreement": "They agree on its sign, and span 0.27 eV (15% of ωB97M-V's).", "of_which_eV": {"spin–orbit": 0.0}}, "the_ion's_relaxation_from_the_neutral's_structure_in_ωB97M-V_eV": -0.04, "the_extra_electron's_orbital_in_the_relaxed_anion_in_ωB97M-V": {"percent_on": {"Fe 4s": 70, "Fe 3d": 23, "beyond the free atoms' filled and partly filled shells": 5}, "rms_radius_Å": 1.9, "without_that_electron_it_is_a": "sextet"}}, "breaking": {"a_threshold_is": "The least energy that an electron has to bring, for two parts at rest in their lowest forms. An ion can appear later than that, since no barrier or rate of breaking is calculated, and attachment happens only at the molecule's resonances, which aren't calculated either. A negative threshold means that the step gives out energy. To break a bond into neutrals or an ion pair, an electron usually has to excite the molecule first, which can take several eV more than the energy given. Only the breaks that are listed were calculated, and another, such as one within a ligand or the loss of H2 or HX, may need less.", "breaks": [{"parts": [{"species": "Fe", "name": "iron atom", "spins": {"Fe": "quintet", "Fe⁺": "sextet", "Fe⁻": "quartet"}, "in_ωB97M-V_eV": {"adiabatic ionisation energy": 8.07, "adiabatic electron affinity": 0.11}}, {"species": "Cl", "name": "chlorine atom", "spins": {"Cl": "doublet", "Cl⁺": "triplet", "Cl⁻": "singlet"}, "in_ωB97M-V_eV": {"adiabatic ionisation energy": 12.99, "adiabatic electron affinity": 3.59}}], "thresholds": [{"bond dissociation energy at 0 K": "FeCl → Fe + Cl", "eV": {"ωB97M-V": 3.34, "PBE0-D3(BJ)": 3.69, "r²SCAN-D4": 3.89, "B2GP-PLYP-D3(BJ)": 3.39, "CCSD(T)": 3.45}, "agreement": "They agree on its sign, and span 0.55 eV (16% of ωB97M-V's).", "of_which_eV": {"zero-point": -0.02, "spin–orbit": -0.04}}, {"dissociative ionisation": "e⁻ + FeCl → Fe⁺ + Cl + 2 e⁻", "eV": {"ωB97M-V": 11.41, "PBE0-D3(BJ)": 11.35, "r²SCAN-D4": 11.63, "B2GP-PLYP-D3(BJ)": 11.19, "CCSD(T)": 11.32}, "agreement": "They agree on its sign, and span 0.44 eV (4% of ωB97M-V's).", "of_which_eV": {"zero-point": -0.02, "spin–orbit": -0.04}, "dissociation_energy_of_FeCl⁺_into_these_in_ωB97M-V_eV": 3.59}, {"dissociative ionisation": "e⁻ + FeCl → Fe + Cl⁺ + 2 e⁻", "eV": {"ωB97M-V": 16.32, "PBE0-D3(BJ)": 16.66, "r²SCAN-D4": 16.92, "B2GP-PLYP-D3(BJ)": 16.28, "CCSD(T)": 16.35}, "agreement": "They agree on its sign, and span 0.64 eV (4% of ωB97M-V's).", "of_which_eV": {"zero-point": -0.02, "spin–orbit": -0.02}, "dissociation_energy_of_FeCl⁺_into_these_in_ωB97M-V_eV": 8.5}, {"dissociative attachment": "e⁻ + FeCl → Fe⁻ + Cl", "eV": {"ωB97M-V": 3.23, "PBE0-D3(BJ)": 3.45, "r²SCAN-D4": 3.43, "B2GP-PLYP-D3(BJ)": 3.33, "CCSD(T)": 3.52}, "agreement": "They agree on its sign, and span 0.29 eV (9% of ωB97M-V's).", "of_which_eV": {"zero-point": -0.02, "spin–orbit": -0.04}, "dissociation_energy_of_FeCl⁻_into_these_in_ωB97M-V_eV": 4.98}, {"dissociative attachment": "e⁻ + FeCl → Fe + Cl⁻", "eV": {"ωB97M-V": -0.25, "PBE0-D3(BJ)": 0.17, "r²SCAN-D4": 0.32, "B2GP-PLYP-D3(BJ)": -0.12, "CCSD(T)": -0.07}, "agreement": "They disagree on its sign, and span 0.57 eV (228% of ωB97M-V's).", "of_which_eV": {"zero-point": -0.02, "spin–orbit": 0.0}, "dissociation_energy_of_FeCl⁻_into_these_in_ωB97M-V_eV": 1.51}, {"ion pair": "e⁻ + FeCl → Fe⁺ + Cl⁻ + e⁻", "eV": {"ωB97M-V": 7.82, "PBE0-D3(BJ)": 7.83, "r²SCAN-D4": 8.06, "B2GP-PLYP-D3(BJ)": 7.68, "CCSD(T)": 7.8}, "agreement": "They agree on its sign, and span 0.38 eV (5% of ωB97M-V's).", "of_which_eV": {"zero-point": -0.02, "spin–orbit": 0.0}}]}], "notes": ["In ωB97M-V the lowest dissociative ionisation here is e⁻ + FeCl → Fe⁺ + Cl + 2 e⁻, at 11.41 eV. It's the lowest in the other methods too.", "In ωB97M-V the lowest dissociative attachment here is e⁻ + FeCl → Fe + Cl⁻, at -0.25 eV. It's the lowest in the other methods too."]}, "structures": [{"species": "FeCl", "spin": "sextet", "⟨S²⟩_in_ωB97M-V": 8.75, "spins_relaxed": ["quartet", "sextet"], "electronic_energies_of_other_low_spins_over_this_one_eV": {"quartet": {"ωB97M-V": -0.14, "PBE0-D3(BJ)": 0.19, "r²SCAN-D4": 0.13, "B2GP-PLYP-D3(BJ)": 0.32, "note": "This is a mixture of spins (⟨S²⟩ is 4.07 in ωB97M-V), so the pure quartet's gap may differ much."}}, "in_ωB97X-D3(BJ)": {"parts": [{"part": "Fe", "count": 1, "Hirshfeld_charge_e": 0.3, "Hirshfeld_spin": 4.78}, {"part": "Cl", "count": 1, "distances_Å": {"Fe–Cl": 2.181}, "Hirshfeld_charge_e": -0.3, "Hirshfeld_spin": 0.22}], "zero_point_energy_eV": 0.025, "harmonic_wavenumbers_cm⁻¹": "402", "atoms_Å": "Fe 0.000 0.000 0.000; Cl -0.180 0.746 2.042"}}, {"species": "FeCl⁺", "spin": "quintet", "⟨S²⟩_in_ωB97M-V": 6.01, "spins_relaxed": ["singlet", "triplet", "quintet", "septet"], "starts_relaxed": {"by DFT": 7}, "in_ωB97X-D3(BJ)": {"parts": [{"part": "Fe", "count": 1, "Hirshfeld_charge_e": 1.01, "Hirshfeld_spin": 3.7}, {"part": "Cl", "count": 1, "distances_Å": {"Fe–Cl": 2.049}, "Hirshfeld_charge_e": -0.01, "Hirshfeld_spin": 0.3}], "zero_point_energy_eV": 0.032, "harmonic_wavenumbers_cm⁻¹": "510", "atoms_Å": "Fe 0.000 0.000 0.000; Cl -0.152 0.676 1.928"}}, {"species": "FeCl⁻", "spin": "quintet", "⟨S²⟩_in_ωB97M-V": 6.03, "spins_relaxed": ["singlet", "triplet", "quintet"], "starts_relaxed": {"by DFT": 6}, "in_ωB97X-D3(BJ)": {"parts": [{"part": "Fe", "count": 1, "Hirshfeld_charge_e": -0.52, "Hirshfeld_spin": 3.9}, {"part": "Cl", "count": 1, "distances_Å": {"Fe–Cl": 2.275}, "Hirshfeld_charge_e": -0.48, "Hirshfeld_spin": 0.1}], "zero_point_energy_eV": 0.018, "harmonic_wavenumbers_cm⁻¹": "288", "atoms_Å": "Fe 0.000 0.000 0.000; Cl -0.189 0.779 2.130"}}], "notes_on_the_results": {"doubts": ["The methods disagree on the spin of FeCl: the quartet is lower in ωB97M-V, by up to 0.14 eV. The relaxed FeCl is taken as the sextet in every method.", "The methods disagree on the spin of Fe⁺: the quartet is lower in ωB97M-V, by up to 0.13 eV. The relaxed Fe⁺ is taken as the sextet in every method."]}, "run_times": ["ωB97X-D3(BJ) relaxations of a neutral species, with its vibrations, and its single points in four functionals and with spin–orbit coupling, and its ions at that structure, its Hartree–Fock orbitals and its dipole in small fields, in PySCF, 3 runs (1 to 2 atoms): 20 to 334 s each on 4 vCPUs (AMD EPYC).", "CCSD(T) in a quadruple-zeta basis, in PySCF, 3 runs (2 atoms): 50 to 202 s each on 8 vCPUs (AMD EPYC).", "ωB97X-D3(BJ) relaxations of a cation, with its vibrations, and its single points in four functionals and with spin–orbit coupling, in PySCF, 3 runs (1 to 2 atoms): 14 to 119 s each on 4 vCPUs (AMD EPYC).", "ωB97X-D3(BJ) relaxations of an anion, with its vibrations, and its single points in four functionals and with spin–orbit coupling, in PySCF, 3 runs (1 to 2 atoms): 13 to 336 s each on 4 vCPUs (AMD EPYC).", "CCSD(T) in a quadruple-zeta basis, in PySCF, 6 runs (1 atoms): 6 to 33 s each on 4 vCPUs (AMD EPYC)."]}